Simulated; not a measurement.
{"title": "GaCl₂* → GaCl* + Cl*, at the two atoms of one dimer (Si–GaCl₂ and Si–Cl) on Si₀.₅Ge₀.₅(001)-2×1, strained to the lattice of Si (−2.0%)", "sort": "decomposition of an adsorbed fragment", "process": "epitaxy on Si₀.₅Ge₀.₅ from the vapour, or its doping, pretreatment or contamination", "equation": "GaCl₂* → GaCl* + Cl*", "surface": "Si₀.₅Ge₀.₅(001)-2×1, strained to the lattice of Si (−2.0%): rows of dimers, eight to a cell. It is clean but for the reacting site. The site is the two atoms of one dimer (Si and Si), of which the first bears GaCl₂ and the second Cl. In the equation, * marks a group on the surface.", "series": [{"series": "decomposition of an adsorbed fragment, as the reaction changes (crystal: Si₀.₅Ge₀.₅; face: (001)-2×1; cover of the other sites: none; site: the two atoms of one dimer; other atom's group: Cl; strain: that of growth on Si)", "what_changes": "the reaction", "here": "GaCl₂* → GaCl* + Cl*, at the two atoms of one dimer (Si–GaCl₂ and Si–Cl)"}, {"series": "decomposition of an adsorbed fragment, as the crystal changes (reaction: GaCl₂* → GaCl* + Cl*; face: (001)-2×1; cover of the other sites: none; other atom's group: Cl; strain: that of growth on Si; at the two atoms of one dimer (Si–GaCl₂ and Si–Cl))", "what_changes": "the crystal", "here": "Si₀.₅Ge₀.₅"}], "method": {"slab": "The slab has 7 atomic layers, and was built, before its strain, at the weighted mean of the r²SCAN+rVV10 lattice constants of Si and Ge. Its atoms are in one fixed random arrangement, apart from the site's, and other arrangements would give other values. Its lowest two layers are held, as is the underside's ending of H. The top's reconstruction and cover were chosen, and weren't tested against others. For this record DFT relaxed all but the 64 held atoms of the slab's 148 (GaGe₅₅Si₅₇H₃₂Cl₃), in a periodic cell of 15.37 by 15.37 Å at 90° (2.36 nm²) that is 25 Å high.", "dft": "Plane-wave PAW DFT in our DFT code, with a cutoff of 510 eV (around which the plane waves fade out), the single k-point (0.25, 0.25), Gaussian smearing of 0.02 eV and a dipole correction. Structures were converged on r²SCAN+rVV10's own forces, to 0.03 eV/Å unless a doubt says otherwise, by our optimiser, in which a learned potential only chooses the next point. Each energy is then a single point with a search for lower electronic states, magnetic ones included. The values in HSE06-D3(BJ), rev-vdW-DF2 and RPBE are such single points on r²SCAN+rVV10's structures, and not those methods' own minima or saddles. RPBE has no dispersion term, so can put a state that dispersion binds, as it does a large adsorbed molecule, far too high.", "search": "Paths were searched with the potential PET-MAD (PET-MAD-S 1.6, learned from r²SCAN without spin), with D3(BJ) added. From 13 choices of reacting atoms it relaxed 126 poses with the bonds half made, tried to climb from 24 of them to saddles, and drove the bonds from 10 other starts, and found 14 paths, repeats included. The choices were of these sorts: the group's Cl moves to a surface Ge atom that is two bonds from its site, and its Ga atom bonds to a surface Si atom that is bonded to its site; the group's Cl moves to a surface Ge atom that is two bonds from its site, and its Ga atom bonds to a surface Si atom that is two bonds from its site; the group's Cl moves to a surface Ge atom that is two bonds from its site, and its Ga atom bonds to a surface Si atom that is three or more bonds from its site; the group's Cl moves to a surface Si atom that is two bonds from its site, and its Ga atom bonds to a surface Si atom that is bonded to its site; the group's Cl moves to a surface Si atom that is two bonds from its site, and its Ga atom bonds to a surface Ge atom that is two bonds from its site; the group's Cl moves to a surface Si atom that is two bonds from its site, and its Ga atom bonds to a surface Si atom that is three or more bonds from its site; the group's Cl moves to a surface Si atom that is three or more bonds from its site, and its Ga atom bonds to a surface Si atom that is bonded to its site; the group's Cl moves to a surface Si atom that is three or more bonds from its site, and its Ga atom bonds to a surface Ge atom that is two bonds from its site; and 2 more. 2 of the lowest paths were then tried in DFT. The record gives one that runs downhill from the gas if there is one, and otherwise the lowest, preferring those without side reactions. Each saddle has a negative curvature in DFT, and was followed down on both sides. A lower path, or another reaction altogether, may exist.", "zero_point_terms": "They are harmonic, from the vibrations of 12 atoms at and around the reacting bonds, with all the others held. Each is for r²SCAN+rVV10's own states, and needn't suit a method whose value is between others.", "warnings": "The optimiser's points go through the program's interface for dynamics, which can warn of a trajectory's energy whenever the search jumps to an unrelated structure. A real change of electronic state at a given structure shows against its single point, and is then listed as a doubt."}, "known_errors": ["This sort of step missed our check against measurements. Against a barrier that we estimated from the measured lifetime of SiH₃ on Si(001) and an assumed prefactor, with zero-point terms added and the lowest of our mechanisms, r²SCAN+rVV10 was 0.34 eV too low (36% of its size). On the same structures the error was 0.34 eV (37%) in HSE06-D3(BJ), 0.53 eV (56%) in rev-vdW-DF2, 0.40 eV (43%) in RPBE.", "In 94 random steps of this kind, a second search with two to four times the tries found a path more than 0.1 eV lower, or one with no barrier, in 6, where barriers averaged 1.0 eV. Six slower ones hadn't ended, and neither search can find a mechanism that wasn't among its routes.", "On our structures, mostly of non-metals, VASP's single points repeated 133 of r²SCAN+rVV10's barriers to 0.008 eV on average (1% of their mean size), and 159 reaction energies to 0.012 eV (1%). A finer k-mesh moved such values by under 0.01 eV on average (under 1%), and by 0.17 eV at most.", "Energies are electronic ones, extrapolated to no smearing, with no zero-point, thermal or entropy terms and no spin–orbit coupling. They hold for this slab and coverage, and the slab's size wasn't varied for this case."], "doubts": ["Some of these results are doubtful; see the notes after them."], "reacting_bonds": {"site_and_mechanism": "the group's Cl moves to a surface Ge atom that is two bonds from its site, and its Ga atom bonds to a surface Si atom that is two bonds from its site", "bonds_to_form": ["Cl147–Ge7", "Ga146–Si15"], "bonds_to_break": ["Ga146–Cl147"]}, "outcome": "One saddle was found on the path.", "values": [{"quantity": "barrier", "definition": "The energy of the saddle less that of the surface before the step. The path itself starts 0.07 eV above the latter, and no barrier between those two was calculated.", "eV": null}, {"quantity": "reverse barrier"}, {"quantity": "reaction energy", "definition": "The energy of the path's end less that of the surface before the step. It's negative where the step releases energy. The product is the minimum in which this path ends, and may not be the lowest.", "eV": null}, {"quantity": "reaction energy to the lowest product found", "definition": "The same equation's energy, to the lowest product of a separate search over sites and conformers, which was built by rule and relaxed by DFT. No path to that product was calculated. Its route or site, before it relaxed: the group's Ga atom bridges to a Ge atom of the next dimer along the row, and what it loses takes that dimer's other atom. In it Ge7 is bonded to Si8, Ge23, Ge19 and Ga146; Si8 is bonded to Cl147, Ge24, Ge20 and Ge7; Ga146 is bonded to Cl148, Si11, Ge7 and Ge23; Cl147 is bonded to Si8.", "eV": null}], "notes": ["The first search's path had its top at +0.34 eV from the surface before the step in r²SCAN+rVV10, and a saddle at which none of the step's bonds was clearly changing. So the search was repeated from another seed. That gave a path whose saddles and end reach +0.34 eV, and whose last energy, with any further reactions, is -0.46 eV. It was less sound or not clearly better, so this record gives the first. The first's last energy is -0.46 eV.", "Some of this surface's bare mixed dimers have Si up, as a row's tilts were started alternating. ", "HSE06-D3(BJ)'s values are less sure, since the program warned of the surface before the step, the saddle and the path's end (dispersion reference change)."], "states": {"about": "All of these are r²SCAN+rVV10's, unless a key names another method. An atom's number is its place in the cell, and a bonded neighbour is any atom within about 1.3 times the sum of the covalent radii, which at a saddle can be a mere contact. Energies count from the surface before the step, with any arriving gas far away. An imaginary wavenumber is from DFT's curvature along a direction that the optimiser's model gave, so its size is a lower limit. Bader's charges are left out where their basins were doubtful, and on a slab with covalent bonds between like atoms, where their signs can mislead. Löwdin's are on another scale, and are too positive by the electrons that their orbitals miss, as their mean shows. A slab's gap and edges are those of the whole thin slab at its k-points, surface states and underside included, so they aren't the material's own. Those points omit Γ, so they can overstate even the slab's gap, and serve only to compare states. The dipole is the whole cell's, and is positive where its positive end is on top.", "in_order": [{"state": "the surface before the step", "is": "a minimum", "energy_eV": 0.0, "lengths_Å": {"Cl147–Ge7": 2.6, "Ga146–Si15": 5.41, "Ga146–Cl147": 2.27}, "bonded_neighbours_Å": {"Ge7": "Ge23 2.44, Ge19 2.46, Si8 2.46, Cl147 2.60", "Si15": "Si31 2.31, Si27 2.33, Ge16 2.43", "Ga146": "Cl148 2.14, Cl147 2.27, Si11 2.34", "Cl147": "Ga146 2.27, Ge7 2.60"}, "loewdin_charges_e": {"Ge7": 0.24, "Si15": 0.26, "Ga146": 0.54, "Cl147": -0.16, "mean of all atoms": 0.04}, "gap_eV": {"r²SCAN+rVV10": 0.81, "HSE06-D3(BJ)": 1.2}, "band_edges_from_the_vacuum_eV": {"r²SCAN+rVV10": {"highest_filled": -5.34, "lowest_empty": -4.53}, "HSE06-D3(BJ)": {"highest_filled": -5.49, "lowest_empty": -4.29}}, "dipole_e_Å": -0.31}, {"state": "the path's start", "is": "a minimum", "energy_eV": 0.07, "lengths_Å": {"Cl147–Ge7": 2.33, "Ga146–Si15": 5.64, "Ga146–Cl147": 2.63}, "other_bonds_since_the_reactants": "Si10–Cl148 formed, and Ga146–Cl148 parted"}, {"state": "the saddle", "is": "a saddle", "energy_eV": 0.34, "lengths_Å": {"Cl147–Ge7": 2.22, "Ga146–Si15": 4.38, "Ga146–Cl147": 4.44}, "angles_deg": {"Ga146–Cl147–Ge7": 99, "Cl147–Ga146–Si15": 130}, "imaginary_wavenumber_per_cm": 36, "bonded_neighbours_Å": {"Ge7": "Cl147 2.22, Ge23 2.44, Ge19 2.46, Si8 2.49", "Si15": "Si31 2.32, Si27 2.32, Ge16 2.44", "Ga146": "Si11 2.57", "Cl147": "Ge7 2.22"}, "loewdin_charges_e": {"Ge7": 0.29, "Si15": 0.22, "Ga146": 0.27, "Cl147": -0.29, "mean of all atoms": 0.04}, "gap_eV": {"r²SCAN+rVV10": 0.28, "HSE06-D3(BJ)": 0.62}, "dipole_e_Å": -0.41, "other_bonds_since_the_reactants": "Si10–Cl148 formed, and Ga146–Cl148 parted"}, {"state": "the path's end", "is": "a minimum", "energy_eV": -0.46, "lengths_Å": {"Cl147–Ge7": 2.2, "Ga146–Si15": 2.44, "Ga146–Cl147": 5.95}, "bonded_neighbours_Å": {"Ge7": "Cl147 2.20, Ge23 2.45, Ge19 2.46, Si8 2.49", "Si15": "Si31 2.35, Si27 2.36, Ga146 2.44, Ge16 2.55", "Ga146": "Si15 2.44, Si11 2.46, Si27 2.79", "Cl147": "Ge7 2.20"}, "loewdin_charges_e": {"Ge7": 0.3, "Si15": 0.08, "Ga146": 0.21, "Cl147": -0.28, "mean of all atoms": 0.04}, "gap_eV": {"r²SCAN+rVV10": 0.35, "HSE06-D3(BJ)": 0.69}, "dipole_e_Å": -0.52, "other_bonds_since_the_reactants": "Si10–Cl148 and Si27–Ga146 formed, and Ga146–Cl148 parted"}]}, "structures": {"about": "Positions in Å of the reacting groups and the atoms that hold them, with the vacuum along +z. The slab is periodic in its plane, so two bonded atoms may be printed a cell apart. The minima and saddles are r²SCAN+rVV10's.", "the path's start": "Ge7 8.63 3.89 15.26; Si8 11.07 3.85 15.73; Si11 8.39 7.70 15.46; Si15 8.77 11.53 14.84; Ge16 11.05 11.53 15.70; Ge19 7.81 1.83 14.18; Ge23 7.87 5.85 14.03; Si27 7.85 9.54 14.09; Si31 7.86 13.53 14.08; Ga146 7.39 6.97 17.85; Cl147 7.58 4.41 17.28", "the saddle": "Ge7 8.60 3.84 15.36; Si8 11.06 3.83 15.75; Si11 8.42 7.72 15.38; Si15 8.77 11.54 14.84; Ge16 11.05 11.53 15.70; Ge19 7.82 1.84 14.16; Ge23 7.85 5.79 14.09; Si27 7.86 9.57 14.04; Si31 7.86 13.53 14.08; Ga146 7.40 8.44 17.63; Cl147 7.51 4.01 17.29", "the path's end": "Ge7 8.62 3.79 15.41; Si8 11.08 3.82 15.77; Si11 8.49 7.79 15.21; Si15 8.59 11.51 15.11; Ge16 11.06 11.51 15.74; Ge19 7.83 1.83 14.15; Ge23 7.81 5.74 14.17; Si27 7.90 9.63 13.86; Si31 7.86 13.51 14.11; Ga146 7.96 9.72 16.64; Cl147 7.55 3.82 17.33"}, "notes_on_the_results": {"doubts": ["As relaxed, the path's start differs from the surface as it was built and described: it has gained 1 Ge–Cl bond and 1 Si–Cl bond and has lost 1 Ga–Cl bond.", "The program warned of the lowest product in HSE06-D3(BJ) (dispersion reference change).", "By the path's end, Si10–Cl148 formed too. The equation doesn't show that, and the energies include it.", "At the saddle none of the step's own bonds is clearly forming or breaking: each is either well beyond a bond's length or little changed by the unstable mode, in which Ga146 moves most. So it's either a very loose saddle or that of another motion on the way, such as a group's turning. Values that rest on it are this path's, and a better path may lie lower."]}, "run_times": ["relaxations with the learned potential PET-MAD and D3(BJ) (148 atoms): 65 s on 8 vCPUs (Intel Xeon).", "r²SCAN+rVV10 relaxation in our DFT code, with the learned potential PET-MAD choosing the steps, 12 runs (148 to 151 atoms): 85 to 635 s each on 16 vCPUs (AMD EPYC, Intel Xeon).", "r²SCAN+rVV10 single point in our DFT code, with a search for lower electronic states, 16 runs (148 atoms): 231 to 836 s each on 16 vCPUs (AMD EPYC, AMD EPYC 9755, Intel Xeon).", "search for the step's paths with the learned potential PET-MAD and D3(BJ), 2 runs (148 atoms): 5,441 to 5,743 s each on 16 vCPUs (AMD EPYC, Intel Xeon).", "r²SCAN+rVV10 search for saddles and their ends in our DFT code, with the learned potential PET-MAD choosing the steps, 2 runs (148 atoms): 6,130 to 9,062 s each on 16 vCPUs (Intel Xeon).", "rev-vdW-DF2 single point in our DFT code, with a search for lower electronic states, 2 runs (148 atoms): 103 to 128 s each on 16 vCPUs (AMD EPYC, Intel Xeon).", "RPBE single point in our DFT code, with a search for lower electronic states, 2 runs (148 atoms): 141 to 166 s each on 16 vCPUs (AMD EPYC, Intel Xeon).", "HSE06-D3(BJ) single point in our DFT code, with a search for lower electronic states, 2 runs (148 atoms): 31 to 34 s each on one H100.", "rev-vdW-DF2 single points on 2 structures in our DFT code, with a search for lower electronic states, 2 runs (148 atoms): 342 to 507 s each on 16 vCPUs (Intel Xeon).", "RPBE single points on 2 structures in our DFT code, with a search for lower electronic states, 2 runs (148 atoms): 190 to 428 s each on 16 vCPUs (AMD EPYC, Intel Xeon).", "HSE06-D3(BJ) single points on 2 structures in our DFT code, with a search for lower electronic states, 2 runs (148 atoms): 58 to 59 s each on one H100.", "r²SCAN+rVV10 force constants by finite differences in our DFT code, 5 runs (148 atoms): 1,314 to 2,185 s each on 16 vCPUs (AMD EPYC, Intel Xeon, Intel Xeon 6975P-C).", "search for the lowest product with the learned potential PET-MAD and D3(BJ) (148 atoms): 545 s on 16 vCPUs (AMD EPYC)."]}